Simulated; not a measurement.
{"material": "HfO2 with La on 6.25% of the cation sites and Nb on 6.25% of the cation sites, stress-free", "series": ["Fluorite oxides with 2 La on cation sites and 2 Nb on cation sites, in a cell of 32 formula units, stress-free: the host changes", "HfO2 with 2 X on cation sites and 2 Nb on cation sites, in a cell of 32 formula units, stress-free: the element X changes", "HfO2 with n La on cation sites and n Nb on cation sites, in a cell of 32 formula units, stress-free: the number n changes", "HfO2 with 2 La on cation sites and 2 X on cation sites, in a cell of 32 formula units, stress-free: the element X changes"], "method": "Plane-wave PAW DFT in our DFT code, with static nuclei, in a neutral periodic cell of 32 formula units, Hf28La2Nb2O64. Structures were searched with the learned potential PET-MAD, which also proposed the steps, and relaxed on r²SCAN+rVV10's forces at the k-point (¼, ¼, ¼). Values in r²SCAN, PBEsol and LDA are each relaxed again in that functional, on its own lattice, and HSE06's are single points on the r²SCAN+rVV10 structures. Energies, gaps and charges are taken on four k-points that include Γ, after a search for lower electronic states, which also tries spin in the main method, and in the others if the gap is narrow. A gap is between the last filled and the first empty level there, a defect's included. The smooth cutoff is centred at 570 eV, or 510 eV in HSE06. The cell's edges are free and its angles held. The polar phase's long axis is a, its polar and spacer layers alternate along b, and its polar axis is c. Space groups are those of the pure oxides. The starting state was tested for a plateau by relaxing its atoms further, towards 0.001 eV/Å, and then its cell if they moved, and any fall of over 0.5 meV per formula unit was kept. The reversed states and any minimum on a route weren't tested so. The cations are in one fixed quasi-random arrangement. Coordinations are Hoppe's effective ones, with their weighted bond lengths. The dopants' and vacancies' sites aren't searched again in the reversed state, so it can differ in energy. Uniform reversal is a climbing elastic band on which the rows of anions along c are held in step, as is the ions' net shift along a and b. The atoms are otherwise free. A barrier is its top over the starting state. That top wasn't tested for a second unstable direction, so a lower way may lie beside it. The polarisation is half the charge that a reversal moves along c, by Berry phases. Those phases, and the images' and the reversed state's energies, are at (¼, ¼, ¼). The steepest slope is the field along c at which the band's own path would run downhill throughout. Nothing is relaxed in a field, so it only estimates the intrinsic coercive field. Real films switch by nuclei and moving walls, at lower fields. The free path holds no atoms, and its barrier depends on the cell's size. It was searched with PET-MAD, on which its way between the saddles rests. The other methods have only the saddle that is highest in the main one.", "known_errors": ["The checks against measurements give mean differences, for r²SCAN+rVV10 unless another method is named. Our marks were set beforehand. A value's is in brackets, and changes between compositions or stresses have to be within 50% of their size, with 80% going the right way.", "The polarisation by the tetragonal route, against spontaneous ones inferred from Y-doped HfO2 films: 12% off on 3 values (mark 20%). This met our marks.", "That polarisation, against √3 times the remanent one of (111) HfO2 films with Ce, Y or Zr: 2.1 times as large on 5 values (mark 20%); the changes are 46% off; 2 of 2 go the right way. This missed our marks. A remanent value counts only the part of a film that is polar and switches.", "The steepest slope of a uniform reversal's energy against its polarisation, on the route where it's least, against the coercive fields along c of (111) HfO2 films with Ce, Y or Zr: 7.7 times as large on 5 values (mark 50%). This missed our marks. Films switch by nuclei and moving walls.", "Barriers have no measured values. Other dopants weren't checked, nor the effects of vacancies or strain.", "VASP's r²SCAN+rVV10 differs by 4% on 22 barriers (of 74 meV per formula unit on average).", "In undoped crystals, on 24 barriers (of 106 meV per formula unit on average), the differences from the RPA are 5% for r²SCAN+rVV10, 7% for r²SCAN, 5% for PBEsol, 9% for LDA and 12% for HSE06.", "The free path is searched twice, the second time harder, and the lower sound one is kept. ", "Our DFT code warns that the Berry phases' mesh is coarse, but 2×2×4 k-points changed 15 polarisations by 0.3% at most.", "Another quasi-random arrangement of the dopants changed 48 uniform barriers by 11% on average, and 37 meV per formula unit at most."], "doubts": ["Some of these results are doubtful; see the notes after them."], "starting_state": {"r²SCAN+rVV10": {"a_b_c_A": [5.257, 5.058, 5.08], "volume_per_cation_site_A3": 33.77, "by_element": {"La": {"coordination": 6.8, "bond_A": 2.366, "bader_charge_e": 2.15}, "Hf": {"coordination": 6.7, "bond_A": 2.133, "bader_charge_e": 2.73}, "Nb": {"coordination": 6.4, "bond_A": 2.042, "bader_charge_e": 2.87}, "O": {"coordination": 3.3, "bond_A": 2.13, "bader_charge_e": -1.35}}, "mean_anion_shifts_from_fluorite_A": {"tetragonal_along_a": 0.352, "polar_along_c": 0.282, "antipolar_along_c": 0.278}}, "gap_eV": {"r²SCAN+rVV10": 3.48, "HSE06": 4.59}}, "uniform_reversal": {"by the tetragonal structure": {"motion": "The threefold oxygens go back through their fluorite sites, and the same layers end polar.", "barrier_meV_per_formula_unit": {"r²SCAN+rVV10": 54.7, "r²SCAN": 51.8, "PBEsol": 50.8, "LDA": 48.8, "HSE06": 46.8}, "polarisation_uC_per_cm2": {"r²SCAN+rVV10": 52.3, "r²SCAN": 49.9, "PBEsol": 52.3, "LDA": 54.9}, "steepest_slope_as_a_field_there_and_back_MV_per_cm": {"r²SCAN+rVV10": [15.1, 16.3], "r²SCAN": [14.1, 14.3], "PBEsol": [15.7, 16.5], "LDA": [13.5, 14.8]}, "reversed_state's_energy_meV_per_formula_unit": {"r²SCAN+rVV10": -5.6, "r²SCAN": -5.5, "PBEsol": -5.4, "LDA": -5.5}, "r²SCAN+rVV10": {"tetragonal_minimum": "a distorted one, in which only 64% of the Hf and Zr that could have eight bonds keep them", "anions'_mean_travel_against_the_cations_A": 0.563, "effective_charge_of_an_anion_over_that_travel_e": -1.96, "images": {"charge_switched_uC_per_cm2": [0.0, 6.5, 13.3, 20.5, 28.0, 39.8, 50.9, 62.9, 75.5, 83.4, 90.8, 97.8, 104.6], "energy_meV_per_formula_unit": [0.0, 9.6, 30.6, 48.9, 54.6, 45.5, 38.2, 45.8, 54.4, 48.1, 28.1, 4.8, -5.6], "largest_force_left_eV_per_A": 0.03}}, "top": {"r²SCAN+rVV10": {"a_b_c_A": [5.246, 5.095, 5.087], "volume_per_cation_site_A3": 34.0, "by_element": {"La": {"coordination": 7.5, "bond_A": 2.401, "bader_charge_e": 2.15}, "Hf": {"coordination": 6.3, "bond_A": 2.124, "bader_charge_e": 2.73}, "Nb": {"coordination": 4.9, "bond_A": 1.957, "bader_charge_e": 2.85}, "O": {"coordination": 3.1, "bond_A": 2.12, "bader_charge_e": -1.35}}, "mean_anion_shifts_from_fluorite_A": {"tetragonal_along_a": 0.307, "polar_along_c": 0.124, "antipolar_along_c": 0.099}}, "gap_eV": {"r²SCAN+rVV10": 3.7, "HSE06": 4.82}}}, "with the layers changing roles": {"motion": "The spacer layers turn polar as the polar ones turn into spacers. Halfway is the Pbcn structure, or the tetragonal one where the antipolar shift vanishes.", "barrier_meV_per_formula_unit": {"r²SCAN+rVV10": 67.7, "r²SCAN": 42.0, "PBEsol": 66.4, "LDA": 113.1, "HSE06": 31.0}, "HSE06_along_the_band": {"about": "The r²SCAN+rVV10 top is image 8, where the start is 0. HSE06 was run on each inner image whose r²SCAN+rVV10 energy over the start is positive and exceeds 80% of HSE06's at that top, and its highest counts as its top. Its own path wasn't relaxed.", "energy_by_image_meV_per_formula_unit": {"2": 21.6, "3": 30.2, "4": 24.0, "5": 4.6, "6": -11.0, "7": 5.2, "8": 24.9, "9": 31.0, "10": 20.9}}, "another_way": "In r²SCAN+rVV10 this band keeps an antipolar shift halfway, as the Pbcn structure does. A second band to the same state, begun by the tetragonal structure, has a barrier of 56.8 meV per formula unit. So this route's other values aren't for the lowest way to that state.", "polarisation_uC_per_cm2": {"r²SCAN+rVV10": 52.6, "r²SCAN": 50.1, "PBEsol": 52.6, "LDA": 55.2}, "steepest_slope_as_a_field_there_and_back_MV_per_cm": {"r²SCAN+rVV10": [12.1, 13.2], "r²SCAN": [12.6, 13.5], "PBEsol": [11.6, 13.1], "LDA": [15.3, 16.8]}, "reversed_state's_energy_meV_per_formula_unit": {"r²SCAN+rVV10": -2.7, "r²SCAN": -2.7, "PBEsol": -2.5, "LDA": -2.5}, "antipolar_shift_near_halfway_A": {"r²SCAN+rVV10": 0.39, "r²SCAN": 0.4, "PBEsol": 0.39, "LDA": 0.37}, "r²SCAN+rVV10": {"anions'_mean_travel_against_the_cations_A": 0.566, "effective_charge_of_an_anion_over_that_travel_e": -1.96, "images": {"charge_switched_uC_per_cm2": [0.0, 10.0, 21.3, 31.9, 41.3, 48.7, 52.6, 57.1, 64.5, 74.7, 84.7, 95.4, 105.1], "energy_meV_per_formula_unit": [0.0, 12.8, 41.0, 61.5, 67.3, 62.7, 57.6, 62.8, 67.6, 60.8, 39.5, 10.5, -2.7], "largest_force_left_eV_per_A": 0.05}}, "top": {"r²SCAN+rVV10": {"a_b_c_A": [5.546, 5.024, 5.141], "volume_per_cation_site_A3": 35.81, "by_element": {"La": {"coordination": 6.5, "bond_A": 2.371, "bader_charge_e": 2.16}, "Hf": {"coordination": 5.8, "bond_A": 2.088, "bader_charge_e": 2.73}, "Nb": {"coordination": 5.5, "bond_A": 1.991, "bader_charge_e": 2.89}, "O": {"coordination": 2.8, "bond_A": 2.088, "bader_charge_e": -1.35}}, "mean_anion_shifts_from_fluorite_A": {"tetragonal_along_a": 0.48, "polar_along_c": -0.074, "antipolar_along_c": 0.31}}, "gap_eV": {"r²SCAN+rVV10": 3.86, "HSE06": 4.98}}}, "across the cation planes": {"motion": "The threefold oxygens go on through a plane of cations, by the Pbcm structure. That moves charge the opposite way to the other two routes.", "barrier_meV_per_formula_unit": {"r²SCAN+rVV10": 146.6, "r²SCAN": 158.6, "PBEsol": 147.3, "LDA": 145.2, "HSE06": 174.2}, "polarisation_uC_per_cm2": {"r²SCAN+rVV10": 68.0, "r²SCAN": 69.7, "PBEsol": 68.1, "LDA": 67.7}, "steepest_slope_as_a_field_there_and_back_MV_per_cm": {"r²SCAN+rVV10": [17.2, 16.2], "r²SCAN": [18.1, 17.0], "PBEsol": [17.9, 16.9], "LDA": [18.3, 17.3]}, "reversed_state's_energy_meV_per_formula_unit": {"r²SCAN+rVV10": 2.3, "r²SCAN": 2.5, "PBEsol": 2.0, "LDA": 1.8}, "r²SCAN+rVV10": {"anions'_mean_travel_against_the_cations_A": 0.705, "effective_charge_of_an_anion_over_that_travel_e": -2.03, "images": {"charge_switched_uC_per_cm2": [0.0, 7.6, 17.3, 30.4, 47.4, 67.8, 86.9, 103.7, 117.4, 128.2, 136.0], "energy_meV_per_formula_unit": [0.0, 8.7, 36.8, 83.7, 128.9, 146.3, 129.9, 88.1, 42.2, 11.3, 2.3], "largest_force_left_eV_per_A": 0.06}}, "top": {"r²SCAN+rVV10": {"a_b_c_A": [5.27, 4.991, 5.028], "volume_per_cation_site_A3": 33.06, "by_element": {"La": {"coordination": 6.9, "bond_A": 2.391, "bader_charge_e": 2.13}, "Hf": {"coordination": 6.3, "bond_A": 2.121, "bader_charge_e": 2.72}, "Nb": {"coordination": 5.7, "bond_A": 1.993, "bader_charge_e": 2.86}, "O": {"coordination": 3.0, "bond_A": 2.108, "bader_charge_e": -1.34}}, "mean_anion_shifts_from_fluorite_A": {"tetragonal_along_a": 0.366, "polar_along_c": 0.627, "antipolar_along_c": 0.628}}, "gap_eV": {"r²SCAN+rVV10": 3.6, "HSE06": 4.64}}}}, "easiest_uniform_route": {"r²SCAN+rVV10": "by the tetragonal structure", "r²SCAN": "with the layers changing roles", "LDA": "by the tetragonal structure", "HSE06": "with the layers changing roles", "note": "r²SCAN+rVV10 counts the second band with the layers changing roles. The other methods have only the first bands."}, "lowest_free_path_found": {"search": "PET-MAD relaxed 14 paths, towards 3 reversed states. The one that was kept, by its r²SCAN+rVV10 top, began as the route by the tetragonal structure, taken as a moving front. It has 2 high summits in PET-MAD, of which r²SCAN+rVV10 refined 1. No path began from the second, lower band with the layers changing roles, which might have led to a lower one.", "barrier_meV_per_formula_unit": {"r²SCAN+rVV10": 43.5, "r²SCAN": 41.0, "PBEsol": 40.4, "LDA": 40.9}, "r²SCAN+rVV10": {"barrier_eV_per_cell": 1.39, "barrier_over_the_lowest_uniform_one": 0.8, "rows_of_oxygen_at_the_top": {"under a fifth of the way": 1, "on their way": 7, "over four fifths of the way": 0}}, "top": {"r²SCAN+rVV10": {"a_b_c_A": [5.246, 5.08, 5.098], "volume_per_cation_site_A3": 33.97, "by_element": {"La": {"coordination": 7.7, "bond_A": 2.414, "bader_charge_e": 2.16}, "Hf": {"coordination": 6.4, "bond_A": 2.125, "bader_charge_e": 2.73}, "Nb": {"coordination": 5.1, "bond_A": 1.97, "bader_charge_e": 2.86}, "O": {"coordination": 3.1, "bond_A": 2.123, "bader_charge_e": -1.35}}, "mean_anion_shifts_from_fluorite_A": {"tetragonal_along_a": 0.307, "polar_along_c": 0.108, "antipolar_along_c": 0.089}}, "gap_eV": {"r²SCAN+rVV10": 3.68, "HSE06": 4.8}}}, "changes": {"from": "HfO2, stress-free", "the barrier to uniform reversal by the tetragonal structure, in meV per formula unit": {"r²SCAN+rVV10": -30.9, "r²SCAN": -32.8, "PBEsol": -29.0, "LDA": -30.1, "HSE06": -33.4, "methods_agree_on_the_sign": "yes"}, "the barrier to uniform reversal with the layers changing roles, in meV per formula unit": {"r²SCAN+rVV10": -25.1, "r²SCAN": -23.5, "PBEsol": -23.9, "LDA": -21.5, "HSE06": -21.0, "methods_agree_on_the_sign": "yes"}, "the barrier to uniform reversal across the cation planes, in meV per formula unit": {"r²SCAN+rVV10": -21.1, "r²SCAN": -23.4, "PBEsol": -23.2, "LDA": -21.0, "HSE06": -25.9, "methods_agree_on_the_sign": "yes"}, "the barrier on the lowest free path found, in meV per formula unit": {"r²SCAN+rVV10": -17.4, "r²SCAN": -24.4, "PBEsol": -19.6, "LDA": -18.8, "methods_agree_on_the_sign": "yes", "note": "The two paths lead to different reversed states, by different routes, which the methods can rank differently."}, "the polarisation that reverses by the tetragonal structure, in μC/cm²": {"r²SCAN+rVV10": -1.6, "r²SCAN": -2.3, "PBEsol": -2.1, "LDA": -2.0, "methods_agree_on_the_sign": "yes"}, "the polarisation that reverses across the cation planes, in μC/cm²": {"r²SCAN+rVV10": -0.2, "r²SCAN": 0.4, "PBEsol": 0.4, "LDA": 0.3, "methods_agree_on_the_sign": "too close to tell"}}, "r²SCAN+rVV10_structure_at_the_top_by_the_tetragonal_structure": {"cell_A": [[10.492, 0.0, 0.0], [0.0, 10.191, 0.0], [0.0, 0.0, 10.175]], "fractional_positions": {"La": "0.0050 0.0004 0.0162; 0.5057 0.4963 0.5177", "Hf": "0.0086 0.0058 0.5105; 0.9967 0.2484 0.2624; 0.9981 0.2444 0.7531; 0.0020 0.5012 0.0072; 0.0091 0.5017 0.5027; 0.9899 0.7519 0.2641; 0.9878 0.7456 0.7517; 0.2533 0.9982 0.2575; 0.2458 0.0060 0.7596; 0.2566 0.2474 0.0119; 0.2570 0.2458 0.5148; 0.2334 0.5115 0.7611; 0.2612 0.7484 0.0122; 0.2554 0.7546 0.5062; 0.5093 0.0066 0.0146; 0.5005 0.0000 0.5134; 0.4978 0.2504 0.2611; 0.4892 0.2483 0.7705; 0.5120 0.5103 0.0093; 0.5012 0.7460 0.2560; 0.7365 0.0114 0.2633; 0.7464 0.9992 0.7647; 0.7572 0.2505 0.0061; 0.7552 0.2383 0.5149; 0.7455 0.5017 0.2590; 0.7577 0.4915 0.7566; 0.7640 0.7493 0.0087; 0.7583 0.7431 0.5055", "Nb": "0.2391 0.5065 0.2552; 0.4942 0.7462 0.7633", "O": "0.1517 0.1347 0.1542; 0.1004 0.1490 0.4022; 0.1453 0.1280 0.6414; 0.1185 0.1531 0.8871; 0.0844 0.3874 0.1557; 0.1703 0.3985 0.4012; 0.0972 0.3827 0.6461; 0.1671 0.3991 0.9129; 0.1569 0.6127 0.1239; 0.1027 0.6326 0.3754; 0.1442 0.6317 0.6248; 0.0971 0.6334 0.8788; 0.1161 0.8604 0.1614; 0.1608 0.8960 0.4083; 0.0849 0.8873 0.6563; 0.1746 0.8813 0.8973; 0.3960 0.1249 0.1435; 0.3454 0.0920 0.4046; 0.3967 0.1269 0.6430; 0.3574 0.1071 0.8962; 0.3271 0.3675 0.1751; 0.4085 0.3261 0.4171; 0.3430 0.3703 0.6725; 0.4193 0.3479 0.9333; 0.3988 0.6218 0.1372; 0.3415 0.6125 0.3774; 0.3871 0.6431 0.6502; 0.3544 0.6084 0.8915; 0.3552 0.8727 0.1411; 0.4152 0.8474 0.4042; 0.3385 0.8804 0.6406; 0.4213 0.8532 0.9000; 0.6411 0.1402 0.1326; 0.5969 0.1253 0.3817; 0.6486 0.1120 0.6282; 0.6055 0.1383 0.8863; 0.5784 0.4026 0.1684; 0.6695 0.3724 0.3963; 0.6125 0.3644 0.6739; 0.6651 0.4058 0.9189; 0.6506 0.6345 0.1309; 0.6172 0.6418 0.3780; 0.6527 0.6333 0.6480; 0.5977 0.6522 0.8889; 0.5907 0.8975 0.1699; 0.6641 0.8956 0.4223; 0.5776 0.8832 0.6763; 0.6665 0.9046 0.9266; 0.8790 0.1392 0.1490; 0.8538 0.1121 0.3953; 0.8977 0.1125 0.6410; 0.8516 0.1294 0.8798; 0.8393 0.3861 0.1297; 0.9131 0.3690 0.3898; 0.8526 0.3617 0.6371; 0.9117 0.3703 0.8834; 0.9045 0.6321 0.1309; 0.8576 0.6152 0.3846; 0.8981 0.6111 0.6337; 0.8486 0.6130 0.8882; 0.8419 0.8710 0.1602; 0.9142 0.8571 0.4134; 0.8291 0.8568 0.6548; 0.8983 0.8539 0.8896"}}, "notes_on_the_results": {"doubts": ["In LDA the band with the layers changing roles turns sharply at its highest image, which thus wasn't climbing when the band ended. So that barrier is only that image's height, and may be no saddle's."]}, "run_times": ["tighter r²SCAN+rVV10 relaxations of the phases in our DFT code, 14 runs (96 atoms): 56 to 260 s each on 8 vCPUs (AMD EPYC, Intel Xeon).", "one route's r²SCAN+rVV10 relaxations and elastic bands in our DFT code, with starts and steps from PET-MAD, 5 runs (96 atoms): 556 to 1,884 s each on 8 vCPUs (AMD EPYC).", "a search for paths with PET-MAD, and its r²SCAN+rVV10 saddles in our DFT code, 2 runs (96 atoms): 1,315 to 2,425 s each on 16 vCPUs (AMD EPYC).", "r²SCAN+rVV10 single points in our DFT code, with a search for lower electronic states and Bader charges (96 atoms): 1,598 s on 16 vCPUs (AMD EPYC).", "the phases, bands and saddle relaxed again in r²SCAN, in our DFT code, with steps from PET-MAD (96 atoms): 2,536 s on 8 vCPUs (AMD EPYC).", "tighter r²SCAN relaxations of the phases in our DFT code (96 atoms): 668 s on 8 vCPUs (Intel Xeon).", "r²SCAN single points in our DFT code, with a search for lower electronic states (96 atoms): 560 s on 16 vCPUs (AMD EPYC).", "the phases, bands and saddle relaxed again in PBEsol, in our DFT code, with steps from PET-MAD (96 atoms): 1,864 s on 8 vCPUs (AMD EPYC).", "tighter PBEsol relaxations of the phases in our DFT code (96 atoms): 626 s on 8 vCPUs (Intel Xeon).", "PBEsol single points in our DFT code, with a search for lower electronic states (96 atoms): 138 s on 16 vCPUs (AMD EPYC).", "the phases, bands and saddle relaxed again in LDA, in our DFT code, with steps from PET-MAD (96 atoms): 2,640 s on 8 vCPUs (AMD EPYC).", "tighter LDA relaxations of the phases in our DFT code (96 atoms): 150 s on 8 vCPUs (AMD EPYC).", "LDA single points in our DFT code, with a search for lower electronic states (96 atoms): 137 s on 16 vCPUs (AMD EPYC).", "HSE06 single points in our DFT code, with a search for lower electronic states (96 atoms): 82 s on one H200.", "r²SCAN+rVV10 single points in our DFT code, with a search for lower electronic states and Berry phases (96 atoms): 1,980 s on 16 vCPUs (AMD EPYC).", "r²SCAN single points in our DFT code, with a search for lower electronic states and Berry phases (96 atoms): 1,670 s on 16 vCPUs (AMD EPYC).", "PBEsol single points in our DFT code, with a search for lower electronic states and Berry phases (96 atoms): 475 s on 16 vCPUs (AMD EPYC).", "LDA single points in our DFT code, with a search for lower electronic states and Berry phases (96 atoms): 481 s on 16 vCPUs (AMD EPYC).", "r²SCAN+rVV10 single points in our DFT code, with a search for lower electronic states, 3 runs (96 atoms): 132 to 207 s each on 16 vCPUs (AMD EPYC, Intel Xeon).", "HSE06 single points in our DFT code, with a search for lower electronic states (96 atoms): 89 s on one H100."]}